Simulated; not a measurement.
{"material": "amorphous SiO₂/largely crystalline HfO₂ with an oxide layer of 75% Sc and 25% Al", "family": "dipole layers between amorphous silica and largely crystalline hafnia", "design": {"dopant": "Sc", "codopant": "Al", "share": 25}, "added_cations_1e14_per_cm2": {"Al": 1.81, "Sc": 5.44}, "method": "Learned potentials made this structure. NEP89 quenched the two films, and PET-MAD relaxed them, and then, with every mass set to 25 u, melted the middle of the stack at 5000 K, held it at 3200 K for 4.5 ps, cooled it to 1400 K in 9 ps and then to 100 K, and relaxed it. r²SCAN at 500 eV (PAW, Γ point, dipole correction) then relaxed it for up to 12 steps, towards 0.12 eV/Å. Atoms tagged 0 stayed where the potentials put them, and those tagged 2 moved as one body. The undoped stacks' and crystalline oxides' values were calculated beforehand in the DFT code, with the same PAW files. A threshold shift is the vacuum step of a blank, which is the same stack with a layer of HfO₂, less this stack's.", "check_against_measurements": "This method missed its check: for six elements, differences between mean shifts were 0.32 V off, where 0.25 was allowed and predicting no change gives 0.44. That supports a large change's direction, and not its size. The other quantities are unchecked. Measured with Al alone, in other stacks: +40 mV for each 10¹⁴/cm² (Suarez-Segovia et al., IEEE Electron Device Letters), and +0.12 V for 0.56 nm of its oxide (Zheng et al., IEEE Transactions on Electron Devices, 2022). Measured with Sc alone, in other stacks: −0.05 V for a whole film of its oxide, with fixed charge taken out (Adachi et al., ECS Transactions 11(4), 157, 2007).", "limits": "There is no silicon channel, gate metal or fixed charge, and the layer was put at the interface by hand. The potentials have no explicit long-range electrostatics. PET-MAD's energies favour large dipoles more than r²SCAN's do, so it probably exaggerates differences between layers. The slab's free faces can set its gap. The melt's height is fixed by an assumed volume for each oxide, which the added thickness mostly repeats.", "note": "This is one small glass. Its step scatters from glass to glass by 0.6 to 1.2 V, depending on the layer, so only the mean of many is a prediction. A state's shares are as the DFT code divides it among the atoms, and another division would give other shares.", "zero_of_the_shifts": "The blank only adds HfO₂ to HfO₂, which should shift nothing, yet its vacuum step lies 0.26 ± 0.05 V from that of the stack with no layer, for an unknown cause. So the zero of these shifts is unsure by about that much, and those from the blank were mostly more negative than the measured ones. This layer's mean shift is negative from the blank and positive from the stack with no layer, so the calculation doesn't show which way it moves a threshold.", "threshold_shift_of_all_cells_V": {"mean": -0.063, "standard_error": 0.067, "cells": 127, "mean_from_the_stack_with_no_layer": 0.198}, "r2SCAN": {"vacuum_step_hafnia_less_silica_eV": -2.297, "slab_gap_eV": 3.82, "highest_filled_state_shares": {"O": 0.96, "Si": 0.03, "Hf": 0.0, "Al": 0.0, "Sc": 0.0}, "lowest_empty_state_shares": {"O": 0.4, "Si": 0.0, "Hf": 0.59, "Al": 0.0, "Sc": 0.0}, "threshold_shift_V": 0.738, "largest_force_left_eV_per_angstrom": 0.114, "dopants": {"Al": {"effective_coordination_number": 3.9, "oxygen_bond_angstrom": 1.777, "share_of_its_oxygens_on_Si": 0.43, "share_of_its_oxygens_on_Hf": 0.57}, "Sc": {"effective_coordination_number": 4.34, "oxygen_bond_angstrom": 2.052, "share_of_its_oxygens_on_Si": 0.42, "share_of_its_oxygens_on_Hf": 0.42}}, "Si_O_Si_bridges": 42, "oxygens_on_one_Si": 12, "O_O_bonds": 0}, "structure_from_the_learned_potentials": {"cell_angstrom": [10.5, 10.5, 29.0], "elements": "O O Si O O O O Si Si O O Si O O O Si O O Si Si Si O O Si O O O Si O O Si Si O O O O O Si Si O O O Si Si O O Si O O Si O O O O O O O O O Si O Si Si O O O O Si Si O O Si O Hf O Hf O Hf Hf O O Hf Hf O O O O Hf O O O O O O O Hf O Hf O Hf O Hf O O Hf O O Hf O O O Hf O Hf O O O O O Hf O O O Hf O O O O Hf Hf O Hf Hf Hf O O O Hf O O O O O Hf O O Al O O Sc O O O O Sc Sc O Sc Sc O Sc Al O O", "tags": "01110100010100111001001000001100110001001010111011101010000110101111011111221112112122221122211211111212211122222222111112111212122112122221122211111111111111111111", "positions_angstrom": [[2.293, 9.936, 7.417], [7.649, 0.611, 10.397], [5.443, 7.806, 12.266], [2.69, 5.509, 11.034], [10.026, 10.475, 7.623], [8.793, 5.761, 11.952], [7.614, 9.796, 6.314], [3.198, 8.731, 6.823], [0.568, 2.601, 8.89], [2.152, 0.79, 14.715], [9.346, 1.275, 5.526], [2.456, 1.823, 13.507], [1.461, 1.271, 8.898], [9.196, 4.045, 5.657], [4.069, 2.16, 13.157], [6.554, 6.562, 9.892], [6.548, 6.676, 12.958], [6.15, 9.936, 8.469], [1.002, 10.329, 8.317], [8.008, 2.898, 13.609], [3.392, 6.002, 7.699], [3.493, 7.612, 7.976], [6.916, 4.029, 13.127], [0.441, 7.893, 6.023], [5.853, 1.203, 6.508], [0.282, 7.858, 7.664], [1.754, 5.787, 7.766], [6.083, 5.442, 6.965], [8.069, 7.134, 9.827], [4.936, 0.672, 10.823], [0.398, 6.431, 8.475], [9.341, 2.633, 6.446], [6.52, 5.208, 10.801], [3.787, 3.042, 10.612], [2.081, 8.043, 5.751], [0.166, 2.857, 7.348], [4.703, 9.292, 6.341], [2.952, 4.3, 10.019], [6.062, 10.117, 6.853], [10.09, 9.16, 5.442], [7.65, 1.804, 14.714], [6.029, 2.026, 8.968], [5.088, 5.772, 16.51], [9.2, 10.286, 6.217], [0.858, 9.402, 9.693], [1.471, 3.771, 9.513], [0.263, 9.436, 11.21], [9.614, 5.577, 7.879], [10.066, 0.351, 11.464], [3.875, 1.73, 11.547], [9.716, 2.344, 9.805], [6.267, 6.156, 8.408], [6.52, 5.654, 15.822], [4.55, 5.86, 6.498], [1.266, 8.901, 12.367], [10.116, 6.56, 5.511], [7.469, 5.895, 6.192], [5.995, 3.833, 6.969], [8.076, 2.392, 7.426], [6.169, 0.602, 9.713], [3.978, 7.472, 12.762], [9.087, 5.544, 6.302], [8.978, 1.417, 10.934], [3.85, 4.76, 8.669], [9.554, 8.319, 11.536], [5.038, 4.665, 17.847], [5.593, 7.633, 10.631], [9.261, 6.888, 10.865], [6.465, 2.39, 7.451], [8.592, 2.314, 12.216], [0.165, 6.516, 10.074], [7.208, 5.342, 12.256], [6.669, 4.626, 19.874], [8.506, 0.789, 19.426], [4.923, 0.52, 21.549], [8.415, 1.781, 23.128], [10.452, 2.147, 16.099], [1.337, 5.877, 19.371], [3.247, 3.162, 18.297], [6.661, 2.932, 23.557], [0.994, 6.976, 17.672], [6.777, 8.685, 17.941], [10.161, 4.367, 22.026], [6.728, 1.898, 19.802], [4.922, 5.769, 21.543], [10.168, 0.491, 23.502], [1.411, 0.525, 21.544], [4.917, 7.029, 23.125], [8.535, 9.941, 17.911], [8.274, 2.12, 17.784], [10.17, 8.182, 23.555], [8.418, 8.497, 21.742], [4.92, 8.496, 21.736], [4.942, 9.734, 17.945], [9.093, 3.935, 14.304], [4.916, 1.781, 23.128], [2.078, 1.559, 17.552], [4.939, 6.039, 19.473], [1.493, 9.601, 18.114], [6.691, 3.247, 18.344], [5.089, 7.15, 17.482], [1.412, 1.782, 23.127], [10.137, 7.188, 19.732], [1.412, 3.249, 21.735], [1.414, 7.032, 23.122], [3.256, 9.89, 19.903], [7.01, 9.271, 16.003], [10.065, 3.421, 17.844], [6.671, 0.491, 23.5], [4.915, 3.243, 21.733], [3.164, 5.74, 23.487], [10.168, 9.619, 22.028], [8.41, 5.775, 21.545], [3.163, 4.362, 22.023], [8.412, 3.248, 21.737], [1.406, 5.772, 21.542], [2.789, 8.108, 16.134], [3.294, 4.603, 19.868], [6.644, 7.172, 19.52], [10.192, 8.571, 18.19], [3.159, 7.068, 19.319], [3.165, 8.179, 23.553], [10.072, 4.626, 19.752], [4.968, 0.644, 19.451], [8.34, 4.649, 17.793], [6.666, 5.74, 23.501], [1.504, 4.225, 18.12], [6.665, 8.181, 23.558], [3.262, 8.568, 17.916], [6.67, 9.615, 22.031], [8.423, 0.524, 21.546], [1.534, 0.639, 19.431], [8.424, 6.057, 19.394], [6.664, 4.366, 22.028], [6.735, 9.886, 19.773], [10.162, 2.933, 23.555], [3.165, 0.49, 23.495], [8.416, 7.029, 23.129], [3.164, 2.931, 23.553], [9.019, 7.237, 14.784], [10.165, 9.895, 19.88], [1.417, 8.499, 21.731], [10.161, 5.741, 23.497], [3.168, 9.615, 22.028], [0.051, 4.795, 16.125], [10.346, 1.875, 19.224], [0.187, 3.488, 14.897], [1.198, 6.836, 14.065], [1.511, 3.124, 13.844], [1.894, 6.369, 15.837], [8.49, 7.345, 17.72], [3.678, 5.431, 15.854], [8.851, 9.763, 14.048], [3.193, 1.915, 19.804], [8.594, 5.627, 15.746], [2.212, 6.978, 12.321], [5.016, 2.123, 17.931], [0.009, 8.605, 14.227], [7.387, 8.452, 14.207], [6.083, 9.117, 12.884], [8.501, 0.285, 15.715], [1.173, 0.788, 16.147], [0.036, 9.856, 16.028], [2.336, 1.201, 11.941]]}, "structure_after_r2SCAN": {"cell_angstrom": [10.5, 10.5, 29.0], "elements": "O O Si O O O O Si Si O O Si O O O Si O O Si Si Si O O Si O O O Si O O Si Si O O O O O Si Si O O O Si Si O O Si O O Si O O O O O O O O O Si O Si Si O O O O Si Si O O Si O Hf O Hf O Hf Hf O O Hf Hf O O O O Hf O O O O O O O Hf O Hf O Hf O Hf O O Hf O O Hf O O O Hf O Hf O O O O O Hf O O O Hf O O O O Hf Hf O Hf Hf Hf O O O Hf O O O O O Hf O O Al O O Sc O O O O Sc Sc O Sc Sc O Sc Al O O", "tags": "01110100010100111001001000001100110001001010111011101010000110101111011111221112112122221122211211111212211122222222111112111212122112122221122211111111111111111111", "positions_angstrom": [[2.293, 9.936, 7.417], [7.766, 0.608, 10.328], [5.818, 7.893, 12.271], [2.881, 5.421, 11.056], [10.026, 10.475, 7.623], [9.002, 5.74, 11.958], [7.614, 9.796, 6.314], [3.198, 8.731, 6.823], [0.568, 2.601, 8.89], [2.77, 0.539, 14.54], [9.346, 1.275, 5.526], [2.927, 1.625, 13.368], [1.461, 1.271, 8.898], [9.196, 4.045, 5.657], [4.469, 2.035, 12.917], [6.705, 6.483, 9.887], [6.821, 6.704, 12.984], [6.15, 9.936, 8.469], [1.002, 10.329, 8.317], [8.418, 2.932, 13.653], [3.392, 6.002, 7.699], [3.493, 7.612, 7.976], [7.29, 4.068, 13.275], [0.441, 7.893, 6.023], [5.853, 1.203, 6.508], [0.282, 7.858, 7.664], [1.754, 5.787, 7.766], [6.083, 5.442, 6.965], [8.237, 7.007, 9.778], [5.072, 0.507, 10.723], [0.398, 6.431, 8.475], [9.341, 2.633, 6.446], [6.696, 5.164, 10.867], [3.85, 2.927, 10.456], [2.081, 8.043, 5.751], [0.166, 2.857, 7.348], [4.703, 9.292, 6.341], [3.003, 4.226, 9.99], [6.062, 10.117, 6.853], [10.09, 9.16, 5.442], [8.182, 1.882, 14.847], [6.029, 2.026, 8.968], [6.039, 5.652, 16.288], [9.2, 10.286, 6.217], [0.904, 9.355, 9.644], [1.492, 3.758, 9.534], [0.343, 9.413, 11.158], [9.614, 5.577, 7.879], [10.198, 0.354, 11.374], [4.078, 1.62, 11.358], [9.727, 2.394, 9.801], [6.267, 6.156, 8.408], [7.486, 5.532, 15.654], [4.55, 5.86, 6.498], [1.441, 8.838, 12.207], [10.116, 6.56, 5.511], [7.469, 5.895, 6.192], [5.995, 3.833, 6.969], [8.076, 2.392, 7.426], [6.288, 0.582, 9.653], [4.313, 7.682, 12.726], [9.087, 5.544, 6.302], [9.068, 1.405, 10.907], [3.85, 4.76, 8.669], [9.607, 8.335, 11.51], [5.999, 4.546, 17.608], [5.858, 7.631, 10.642], [9.404, 6.866, 10.863], [6.465, 2.39, 7.451], [8.709, 2.243, 12.226], [0.304, 6.52, 10.08], [7.432, 5.338, 12.309], [7.652, 4.498, 19.637], [9.484, 0.684, 19.212], [5.951, 0.398, 21.3], [9.443, 1.66, 22.879], [11.191, 1.963, 15.912], [2.337, 5.804, 19.117], [4.214, 3.069, 18.043], [7.689, 2.811, 23.308], [2.015, 6.917, 17.409], [7.743, 8.568, 17.719], [11.19, 4.246, 21.777], [7.701, 1.785, 19.57], [5.951, 5.648, 21.295], [11.196, 0.37, 23.254], [2.44, 0.403, 21.296], [5.945, 6.908, 22.876], [9.448, 9.822, 17.731], [9.241, 1.99, 17.59], [11.199, 8.061, 23.306], [9.447, 8.376, 21.493], [5.948, 8.375, 21.488], [5.921, 9.621, 17.733], [9.686, 3.869, 14.17], [5.944, 1.66, 22.879], [2.936, 1.542, 17.311], [5.941, 5.911, 19.23], [2.51, 9.56, 17.819], [7.66, 3.128, 18.098], [6.06, 7.024, 17.271], [2.441, 1.661, 22.878], [11.14, 7.066, 19.462], [2.44, 3.127, 21.487], [2.443, 6.911, 22.873], [4.242, 9.774, 19.668], [7.86, 9.231, 15.814], [11.041, 3.334, 17.646], [7.7, 0.37, 23.251], [5.943, 3.122, 21.484], [4.193, 5.618, 23.239], [11.196, 9.498, 21.78], [9.439, 5.654, 21.296], [4.192, 4.241, 21.774], [9.441, 3.126, 21.489], [2.435, 5.651, 21.293], [3.85, 7.999, 15.882], [4.316, 4.47, 19.625], [7.658, 7.043, 19.274], [11.178, 8.506, 17.906], [4.152, 6.951, 19.087], [4.194, 8.058, 23.305], [11.086, 4.51, 19.522], [5.951, 0.536, 19.212], [9.308, 4.528, 17.61], [7.694, 5.618, 23.252], [2.493, 4.183, 17.858], [7.694, 8.06, 23.31], [4.252, 8.452, 17.67], [7.699, 9.493, 21.782], [9.451, 0.403, 21.298], [2.523, 0.548, 19.196], [9.429, 5.947, 19.152], [7.692, 4.245, 21.779], [7.707, 9.761, 19.569], [11.191, 2.812, 23.306], [4.194, 0.369, 23.247], [9.445, 6.908, 22.88], [4.192, 2.81, 23.304], [9.682, 7.29, 14.517], [11.188, 9.771, 19.622], [2.446, 8.378, 21.482], [11.19, 5.619, 23.249], [4.197, 9.494, 21.78], [0.866, 4.637, 15.921], [11.319, 1.759, 19.024], [0.768, 3.337, 14.715], [1.873, 6.867, 13.994], [2.049, 2.945, 13.678], [2.886, 6.323, 15.576], [9.499, 7.218, 17.428], [4.64, 5.316, 15.616], [9.631, 9.916, 13.958], [4.169, 1.802, 19.542], [9.489, 5.677, 15.585], [2.619, 7.046, 12.145], [5.978, 2.008, 17.706], [0.703, 8.61, 14.18], [8.134, 8.585, 13.909], [6.619, 9.17, 12.78], [9.243, 0.339, 15.645], [1.956, 0.635, 16.046], [0.841, 9.675, 15.996], [2.621, 1.009, 11.851]]}, "run_times": ["melt and quench of 2 cells with the learned potential PET-MAD, 64 runs (164 atoms): 2,057 to 5,938 s each on 4 vCPUs (AMD EPYC, Intel Xeon).", "r²SCAN relaxation, 128 runs (164 atoms): 103 to 852 s each on 16 vCPUs (AMD EPYC, Intel Xeon).", "HSE06 single point, 4 runs (164 atoms): 403 to 654 s each on 16 vCPUs (AMD EPYC)."]}